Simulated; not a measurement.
{"formula": "TcRu", "space_group": "P-6m2", "property": "electric field gradients and quadrupole couplings", "method": {"name": "r²SCAN", "program": "dft", "known_error": "In our tests on 74 crystals, 83 quadrupole couplings of various elements lay typically 10% from the measured ones, and within 25% four times in five, though small ones can be far off."}, "notes": ["The gradients are for atoms at rest. Vzz is the tensor's principal value of largest size. A coupling is the size of eQVzz/h, for the isotope's tabulated quadrupole moment Q (Stone, IAEA, INDC(NDS)-0833, 2021)."], "caution": "Some of these results are doubtful; see the notes after them.", "structure": {"cell": {"a": 2.722, "c": 4.306}, "sites": [["Tc", "1a", 0, 0, 0], ["Ru", "1d", "1/3", "2/3", 0.5]], "relaxed_in": "r²SCAN", "starting_structure": "a calculated one from the Materials Project"}, "values": {"sites": {"Tc": {"Vzz_1e21_V_per_m2": -1.24, "asymmetry": 0.0, "isotope": "99Tc", "quadrupole_coupling_size_MHz": 3.87, "highest_NQR_line_MHz": 0.645}, "Ru": {"Vzz_1e21_V_per_m2": -2.36, "asymmetry": 0.0, "Vzz_axis": "along c", "isotope": "101Ru", "quadrupole_coupling_size_MHz": 26.3, "highest_NQR_line_MHz": 7.89}}}, "ground_state": {"method": "r²SCAN", "program": "dft", "energy_above_hull_meV_per_atom": 15, "magnetic_order": "none"}, "notes_on_the_results": {"notes": ["By Löwdin's projections, Ru's d orbitals hold 7.22 electrons, and dxy + dx²−y² − (dxz + dyz)/2 − dz² is −0.02, with z along the axis of Vzz. These counts move charge from anions to cations, so they compare only between sites with like neighbours, and to about 0.03 electron. A positive imbalance makes Vzz more positive, but uneven p orbitals, which aren't counted, often outweigh it.", "At Tc, a coarser mesh of k-points may change the gradient by up to a quarter, or by 0.04 × 10²¹ V/m² where it is small.", "The remaining notes are on the crystal's structure and ground state.", "The crystal lies 15 meV per atom above another structure of this formula, one from OQMD in space group Pmma."]}, "run_times": {"this_property": ["r²SCAN single point with electric field gradients, 2 runs (2 atoms): 13 s (17,100 k-points) and 23 s (43,706 k-points) on 4 vCPUs.", "r²SCAN single point (2 atoms, 9,216 k-points): 9 s on 4 vCPUs (AMD EPYC).", "Together these used 3.0 vCPU-minutes."]}}